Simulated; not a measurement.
{"material": "amorphous Si₅₇Al₄₃ oxide", "nominal_atomic_percent": {"Al": 15.44, "O": 64.09, "Si": 20.47}, "how_its_cells_were_made": "The learned potential PET-MAD-S 1.6 cooled 6 melts of about 103 atoms (starting temperature 3900 to 4300 K) at 86 to 95 K/ps, with its pressure corrected to DFT's, to 45% of their starting temperature, and then to 300 K in a few ps. VASP, in r²SCAN+rVV10 without spin, then relaxed each glass's atoms and volume at 0 K. Springs kept the hot anions from pairing. So fast a quench leaves more disorder than a real glass has, and the composition may really crystallise or unmix.", "cell": "Number 2 of 6. One cell's values scatter about the glass's.", "atoms_in_the_cell": {"Al": 16, "O": 66, "Si": 21}, "structure": {"method": "A learned potential's quench, last relaxed in r²SCAN+rVV10 by our DFT code.", "cubic_cell_side_angstrom": 10.871, "positions_angstrom": {"Al": [[4.2, 0.4, 2.69], [6.83, 7.05, 3.12], [3.24, 10.64, 5.61], [9.1, 6.72, 8.22], [0.25, 5.29, 1.06], [7.88, 5.34, 1.3], [5.95, 1.9, 9.37], [7.01, 4.75, 9.17], [4.01, 3.08, 5.37], [8.65, 5.64, 5.55], [10.13, 2.91, 1.26], [7.91, 10.81, 6.95], [6.0, 0.87, 5.24], [5.56, 10.19, 0.14], [8.94, 7.8, 0.48], [5.04, 10.17, 7.95]], "O": [[5.94, 5.87, 8.4], [8.14, 7.09, 4.45], [7.15, 9.4, 10.86], [6.55, 5.28, 2.77], [9.99, 0.22, 3.72], [10.28, 8.94, 0.17], [8.29, 1.0, 1.85], [0.36, 2.61, 4.62], [3.58, 9.67, 2.55], [6.94, 4.93, 10.83], [5.51, 7.88, 3.77], [3.52, 10.51, 7.31], [8.35, 7.67, 9.58], [1.8, 6.44, 6.71], [4.28, 9.11, 10.51], [4.39, 2.42, 8.91], [0.09, 4.03, 2.38], [0.94, 9.21, 2.93], [0.5, 4.57, 8.19], [7.57, 4.39, 6.14], [1.89, 5.51, 1.11], [8.04, 1.67, 6.64], [2.81, 1.64, 10.86], [3.45, 6.48, 4.6], [0.31, 0.0, 9.33], [3.29, 4.38, 6.23], [7.78, 6.98, 7.05], [8.24, 9.36, 3.24], [10.34, 8.68, 4.81], [8.85, 4.94, 8.86], [1.31, 5.03, 4.53], [5.66, 0.15, 9.37], [6.08, 2.81, 2.2], [2.35, 7.93, 1.12], [3.59, 6.56, 10.26], [4.39, 3.77, 3.81], [5.43, 0.37, 1.48], [7.03, 2.04, 10.68], [9.63, 6.17, 0.93], [3.43, 9.01, 5.11], [6.13, 10.77, 6.7], [7.34, 0.79, 4.19], [8.31, 10.18, 8.52], [0.3, 1.59, 1.09], [1.34, 10.83, 4.96], [2.85, 4.13, 10.05], [1.83, 8.69, 9.66], [4.38, 4.74, 1.32], [0.24, 1.17, 6.86], [1.74, 2.18, 8.63], [8.48, 3.47, 1.52], [8.23, 9.51, 5.88], [1.6, 10.34, 0.75], [5.19, 7.44, 6.32], [6.16, 8.61, 8.38], [9.99, 6.09, 6.62], [5.67, 2.51, 5.94], [9.53, 4.71, 4.36], [10.79, 7.05, 8.68], [10.01, 2.39, 8.88], [4.5, 0.55, 4.44], [7.63, 7.2, 1.59], [2.72, 1.8, 5.69], [10.61, 4.01, 10.73], [6.78, 3.16, 8.33], [2.63, 1.24, 2.5]], "Si": [[0.49, 6.08, 7.53], [1.12, 1.55, 5.55], [7.1, 2.99, 6.71], [1.82, 1.14, 1.13], [4.38, 7.77, 4.91], [10.19, 3.99, 9.13], [2.98, 2.61, 9.57], [5.28, 4.19, 2.56], [7.31, 2.24, 1.34], [2.2, 9.25, 1.97], [8.71, 8.64, 4.67], [3.08, 8.07, 10.53], [7.51, 9.08, 9.33], [0.37, 1.38, 8.47], [0.21, 9.94, 4.13], [8.41, 0.14, 3.23], [0.09, 4.12, 4.05], [3.23, 5.24, 0.28], [6.21, 7.13, 7.49], [2.51, 5.56, 5.51], [0.66, 9.62, 10.3]]}}, "density": {"method": "The volume that VASP's r²SCAN+rVV10 gave after the learned potential's quench.", "known_error": "It was 4% from the measured density (root mean square) in 45 oxide glasses and dense films.", "g_per_cm3": 2.69}, "thermal_conductivity": {"method": "Calculated by the harmonic theory of Allen and Feldman, in r²SCAN+rVV10 without spin, by our plane-wave PAW DFT code. That relaxed the cell's atoms again at its volume, to 0.003 eV/Å, and found its force constants by perturbation theory, at 500 eV and Γ. They were interpolated to 4×4×4 wavevectors, with the long-ranged forces of the Born charges. A mode's diffusivity sums its couplings to the others by the heat flux, and we gave that sum's delta function a Gaussian's standard deviation of 1.4 meV, which is four spacings of the lower half of the modes. The modes have Bose–Einstein statistics, and the structure is frozen at every temperature. Anharmonicity, the long free paths of sound waves, any electrons' heat and a film's interfaces are left out.", "known_error": "It usually reads low, and it failed its check on films. For about 55 bulk oxide glasses at room temperature, it gave a median 0.8 of the measured value, and 0.65 to 1.1 for eight in ten. About a quarter of those were measured as diffusivities, which we multiplied by our own heat capacities. For 19 oxide and nitride films the median was 0.8 too, but that range was 0.5 to 1.6, and it predicted the changes between one laboratory's films no better than assuming none. In–Zn and In–Ga–Zn oxides read 0.45 to 0.75, and no oxide of Hf or Zr could be checked. Other temperatures are nearly unchecked, and the cold values can be much lower still, as Si₃N₄'s was at 100 K.", "at_300_k_w_per_m_k": 1.07, "along_x_y_and_z_at_300_k_w_per_m_k": [1.07, 1.14, 1.0], "by_temperature_w_per_m_k": {"100 K": 0.485, "150 K": 0.71, "200 K": 0.87, "250 K": 0.986, "300 K": 1.07, "400 K": 1.19, "500 K": 1.25, "600 K": 1.3}}, "dielectric_response": {"method": "Perturbation theory in r²SCAN+rVV10 by our DFT code, on a shifted 2×2×2 mesh, with the ions' part from the harmonic modes at Γ. One soft mode can dominate that part in a cell.", "known_error": "These weren't themselves checked against measurements. In 356 oxide cells both constants were a median 2% above those of a method in VASP, whose static constant erred by about 25% against measured oxides. That one was 1.6 to 1.8 times too high for five of nine films with much La or Zr, and only 0.4 to 0.6 of the four highest measured constants, those of Nb₂O₅, SrTa₂O₆, LaLuO₃ and a bismuth borate.", "electronic_dielectric_constant": 2.48, "static_dielectric_constant": 6.05, "mean_born_charges_e": {"Al": 2.74, "O": -1.69, "Si": 3.23}}, "run_times": ["r²SCAN+rVV10 relaxation, perturbation theory with a field and Allen–Feldman sums in our DFT code (103 atoms): 385 s on 16 vCPUs (AMD EPYC)."]}